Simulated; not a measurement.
{"formula": "CsK2Au3P2", "space_group": "R-3m", "property": "relaxed structure and formation energy", "method": {"name": "r²SCAN+rVV10", "program": "dft"}, "notes": ["A learned potential took the relaxation's first steps, and DFT finished it. No distortion of lower symmetry was looked for, except any that an order of spins or orbitals brings, so the crystal may be unstable against one.", "The values with spin–orbit coupling rest on a further run, with no atom moved. All the others leave it out.", "The hull is built from a list of measured and predicted phases of these elements, in the same method. Most of those were relaxed by a learned potential and then loosely by DFT, which in a few left the potential's cell as it was.", "In our tests the cohesive energies of 22 transition metals missed by 0.4 eV per atom on average, and a compound carries its elements' errors in proportion.", "The formation energy is relative to bcc Cs, bcc K, fcc Au and black P (measured enthalpies usually start from red P or else from white P, which lies higher).", "Our list of phases has no other structure of this formula, so none was compared.", "The gap in r²SCAN+rVV10 is typically 20 to 30% too narrow, by our tests.", "With spin–orbit coupling a gap in r²SCAN+rVV10 is usually too narrow, so it needn't be nearer the real one than the gap without."], "values": {"formation_energy_eV_per_atom": -0.578, "energy_above_hull_meV_per_atom": 0, "cohesive_energy_eV_per_atom": 3.22, "band_gap_eV": 1.33, "gap_is_direct": true, "least_direct_gap_eV": 1.33, "density_g_per_cm3": 6.61, "volume_Å3_per_atom": 27.13, "magnetic_order": "none", "formation_energy_with_spin_orbit_eV_per_atom": -0.574, "band_gap_with_spin_orbit_eV": 1.07, "least_direct_gap_with_spin_orbit_eV": 1.07, "dimensions_of_bonding": 3, "is_polar": false, "nearest_neighbours_Å": {"Au–P": 2.4, "K–P": 3.29, "Cs–Au": 3.77}, "neighbours": {"Cs": "6 Au at 3.77 Å, 6 K at 3.88 Å and 6 P at 3.93 Å [CsP₆ octahedron, angles 77 to 103°]", "K": "4 P (1 at 3.29 and 3 at 3.54 Å), 1 K at 3.49 Å, 6 Au at 3.53 Å and 3 Cs at 3.88 Å", "Au": "2 P at 2.40 Å (180° apart), 4 Au at 3.07 Å, 4 K at 3.53 Å and 2 Cs at 3.77 Å", "P": "3 Au at 2.40 Å, 4 K (1 at 3.29 and 3 at 3.54 Å) and 3 Cs at 3.93 Å"}, "lowest_mixture_of_other_formulas": [{"formula": "K3Au3P2", "space_group": "R-3m", "share_of_atoms": 0.667, "formation_energy_eV_per_atom": -0.541, "structure_is_by_analogy": true}, {"formula": "Cs3Au3P2", "space_group": "R-3m", "share_of_atoms": 0.333, "formation_energy_eV_per_atom": -0.598, "structure_is_from": "OQMD"}], "energy_above_that_mixture_meV_per_atom": -18}, "structure": {"cell": {"a": 6.13, "c": 20.006}, "sites": [["Cs", "3a", 0, 0, 0], ["K", "6c", 0, 0, 0.4127], ["Au", "9d", 0.5, 0, 0.5], ["P", "6c", 0, 0, 0.2481]], "relaxed_in": "r²SCAN+rVV10", "before_relaxation": {"source": "a calculated one from the Open Quantum Materials Database", "space_group": "R-3m", "cell": {"a": 6.345, "c": 20.034}, "sites": [["Cs", "3a", 0, 0, 0], ["K", "6c", 0, 0, 0.4116], ["Au", "9d", 0.5, 0, 0.5], ["P", "6c", 0, 0, 0.2458]]}}, "notes_on_the_results": {"notes": ["The relaxed crystal is itself among the listed phases, one from OQMD.", "No moments survive from a start with parallel spins.", "The band gap is direct, at the zone-boundary point k = (0, 0, 1.5). Here k is in the reciprocal axes of the conventional cell."], "on_the_method": {"known_error": "On compounds with a large volume per atom in our tests, it missed measured formation enthalpies by 0.06 eV per atom and volumes by 1.7% on average. Its competing phases and elements may have used any of our builds. Put on one zero, their energies agreed within 0.13 meV per atom in nine of ten, but about one magnetic run in fifty ended in another state."}}, "run_times": {"relaxation_and_ground_state": ["The learned potential PET-MAD, first guess at the structure, which DFT may not use (8 atoms): 11 s on 4 vCPUs (AMD EPYC).", "r²SCAN+rVV10 single point, 3 runs (8 atoms): from 4 s (36 k-points) to 9 s (50 k-points, spin-polarised) on 4 vCPUs (AMD EPYC), summing to 21 s.", "r²SCAN+rVV10 relaxation (8 atoms, 50 k-points, 6 steps): 14 s on 4 vCPUs (AMD EPYC).", "r²SCAN+rVV10 single point with band energies, 2 runs (8 atoms, 50 k-points): 8 s (bands at 48 k-points) and 11 s (bands at 36 k-points) on 4 vCPUs (AMD EPYC).", "r²SCAN+rVV10+SOC single point with band energies, 2 runs (8 atoms, 36 k-points): 8 s (bands at 8 k-points) and 9 s (with a search for the band edges over many further k-points) on 16 vCPUs (AMD EPYC).", "Together these used 8.9 vCPU-minutes."]}}